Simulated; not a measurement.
{"formula": "La4NiAl3O12", "space_group": "I4/mmm", "property": "orbital make-up of the electronic states", "method": {"name": "r²SCAN+U (U = 2.4 eV on Ni), with Löwdin's projections of the states", "program": "our DFT code", "known_error": "In our tests on eleven compounds of Cr to Ni, VASP's U, which acts on other orbitals than our DFT code's, gave the d states 1 to 9 points more of the valence edge, in one made the lowest empty state another band's, and moved the d states' centre up by up to 0.4 eV and the anion's p down by up to 0.6 in the five where those were compared, while another choice of orbitals often changes a share by 10 to 60% of itself."}, "notes": ["Our DFT code projects the states on free atoms' orbitals, made orthogonal by Löwdin's method, and our own script averages over energy, so counts and shares are approximate.", "A shell's centre is the mean energy of the middle 80% of its filled states, over all its element's atoms, and its marks are the means around their 10% and 90% points. Its count includes its share of the bonds, so a formally empty shell has one too.", "What a shell has below the lowest energy that is counted, as in the 2s bands of N, O and F, is left out, so its count can be short.", "Energies are from the valence-band top, and states are counted down to −12 eV. A shell may have gaps between its marks, so its centre is a mean and needn't be a level. Weight in a distant band can pull a mark far out, and the centre too.", "The U lowers the filled states of the shell that it acts on and raises the empty ones, so these figures depend on its size.", "The shares of the highest filled and the lowest empty state are means over any states that are degenerate with them. Those within 0.3 eV can differ, since a flatter band nearby can outweigh that state.", "The rest of the states lies in shells that aren't named, such as most elements' outer s, or in no orbital, as between the atoms. Most metals' empty p shells aren't projected on, so their neighbours' counts and shares take in part of that weight.", "The d shell of La is wide enough to take in part of the neighbours' states, so its weight in the filled states can be too high.", "The f shell of La is empty in the free atom, so its count is mixed in from other states, and its weight in the filled states depends much on the projection.", "The remaining notes are on the crystal's structure and ground state.", "In our tests on oxides, the gap in r²SCAN with a U missed measured ones by 0.5 eV on average, and was about as often too wide as too narrow.", "r²SCAN+U can choose the wrong magnetic order, or give one to a crystal that really has none.", "With a U, an order of the d orbitals can distort a crystal far more than it really does."], "caution": "The crystal's structure or ground state is in some doubt; see the notes after the results.", "values": {"filled_shells": {"La 5d": {"electrons_per_atom": 1.1, "centre_eV": -3.18, "lower_mark_eV": -5.3, "upper_mark_eV": -1.4}, "La 4f": {"electrons_per_atom": 0.2, "centre_eV": -2.16, "lower_mark_eV": -4.7, "upper_mark_eV": -0.9}, "Ni 3d": {"electrons_per_atom": 8.0, "centre_eV": -3.7, "lower_mark_eV": -5.7, "upper_mark_eV": -1.2}, "Al 3p": {"electrons_per_atom": 0.6, "centre_eV": -4.58, "lower_mark_eV": -6.1, "upper_mark_eV": -2.3}, "O 2p": {"electrons_per_atom": 5.0, "centre_eV": -2.8, "lower_mark_eV": -5.5, "upper_mark_eV": -1.0}}, "shares_within_0.3_eV_of_the_valence_band_top_percent": {"O 2p": 69, "Ni 3d": 25, "Al 3p": 1, "the rest": 4}, "shares_within_0.3_eV_of_the_conduction_band_bottom_percent": {"O 2p": 49, "Ni 3d": 43, "Al 3p": 1, "the rest": 6}, "shares_of_the_highest_filled_state_percent": {"O 2p": 75, "Ni 3d": 20, "Al 3p": 2, "the rest": 3}, "shares_of_the_lowest_empty_state_percent": {"Ni 3d": 46, "O 2p": 45, "Al 3p": 1, "La 4f": 1, "the rest": 7}}, "structure": {"cell": {"a": 7.637, "c": 7.517}, "sites": [["La", "8f", 0.25, 0.25, 0.25], ["Ni", "2a", 0, 0, 0], ["Al", "2b", 0, 0, 0.5], ["Al", "4c", 0, 0.5, 0], ["O", "4d", 0, 0.5, 0.25], ["O", "4e", 0, 0, 0.2464], ["O", "8i", 0.2571, 0, 0], ["O", "8j", 0.253, 0.5, 0]], "relaxed_in": "r²SCAN+U (U = 2.4 eV on Ni)", "starting_structure": "a calculated one from the Alexandria database"}, "ground_state": {"method": "r²SCAN+U", "program": "our DFT code", "energy_above_hull_meV_per_atom": 34, "magnetic_order": "antiferromagnetic", "kind_of_order_is_decided_in_this_method": false}, "notes_on_the_results": {"notes": ["The remaining notes are on the crystal's structure and ground state.", "The crystal's relaxation began in space group Im-3m with 20 atoms in the primitive cell, and didn't keep that symmetry.", "The magnetic order is undecided, since the lowest states are too close to rank with confidence.", "The electrons with a U may settle in several states, and this is the lowest that a search found in this cell."]}, "run_times": {"this_property": ["Our DFT code, r²SCAN+U single point with density of states (40 atoms, 4×4×4 k-mesh, 8×8×8 k-mesh for the density of states, spin-polarised): 62 s on 16 vCPUs (AMD EPYC)."]}}